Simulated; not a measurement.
{"material": "amorphous SiO₂/largely crystalline HfO₂ with an oxide layer of 75% La and 25% Ga", "family": "dipole layers between amorphous silica and largely crystalline hafnia", "design": {"dopant": "La", "codopant": "Ga", "share": 25}, "added_cations_1e14_per_cm2": {"Ga": 1.81, "La": 5.44}, "method": "Learned potentials made this structure. NEP89 quenched the two films, and PET-MAD relaxed them, and then, with every mass set to 25 u, melted the middle of the stack at 5000 K, held it at 3200 K for 4.5 ps, cooled it to 1400 K in 9 ps and then to 100 K, and relaxed it. r²SCAN at 500 eV (PAW, Γ point, dipole correction) then relaxed it for up to 12 steps, towards 0.12 eV/Å. Atoms tagged 0 stayed where the potentials put them, and those tagged 2 moved as one body. The undoped stacks' and crystalline oxides' values were calculated beforehand in the DFT code, with the same PAW files. A threshold shift is the vacuum step of a blank, which is the same stack with a layer of HfO₂, less this stack's.", "check_against_measurements": "This method missed its check: for six elements, differences between mean shifts were 0.32 V off, where 0.25 was allowed and predicting no change gives 0.44. That supports a large change's direction, and not its size. The other quantities are unchecked. No measured shift was compared for Ga.", "limits": "There is no silicon channel, gate metal or fixed charge, and the layer was put at the interface by hand. The potentials have no explicit long-range electrostatics. PET-MAD's energies favour large dipoles more than r²SCAN's do, so it probably exaggerates differences between layers. The slab's free faces can set its gap. The melt's height is fixed by an assumed volume for each oxide, which the added thickness mostly repeats.", "note": "This is one small glass. Its step scatters from glass to glass by 0.6 to 1.2 V, depending on the layer, so only the mean of many is a prediction. A state's shares are as the DFT code divides it among the atoms, and another division would give other shares.", "zero_of_the_shifts": "The blank only adds HfO₂ to HfO₂, which should shift nothing, yet its vacuum step lies 0.26 ± 0.05 V from that of the stack with no layer, for an unknown cause. So the zero of these shifts is unsure by about that much, and those from the blank were mostly more negative than the measured ones.", "threshold_shift_of_all_cells_V": {"mean": -0.557, "standard_error": 0.062, "cells": 128, "mean_from_the_stack_with_no_layer": -0.292}, "r2SCAN": {"vacuum_step_hafnia_less_silica_eV": -1.199, "slab_gap_eV": 3.829, "highest_filled_state_shares": {"Si": 0.01, "O": 0.93, "Hf": 0.0, "La": 0.02, "Ga": 0.03}, "lowest_empty_state_shares": {"Si": 0.03, "O": 0.44, "Hf": 0.09, "La": 0.42, "Ga": 0.02}, "threshold_shift_V": -0.194, "largest_force_left_eV_per_angstrom": 0.094, "dopants": {"Ga": {"effective_coordination_number": 3.79, "oxygen_bond_angstrom": 1.84, "share_of_its_oxygens_on_Si": 0.43, "share_of_its_oxygens_on_Hf": 0.14}, "La": {"effective_coordination_number": 4.98, "oxygen_bond_angstrom": 2.41, "share_of_its_oxygens_on_Si": 0.36, "share_of_its_oxygens_on_Hf": 0.59}}, "Si_O_Si_bridges": 41, "oxygens_on_one_Si": 14, "O_O_bonds": 0}, "structure_from_the_learned_potentials": {"cell_angstrom": [10.5, 10.5, 29.0], "elements": "Si O O O O O O O O O Si Si O Si O O O O O Si O O Si Si Si O O Si O O O O O Si Si Si Si O O O Si O Si O O Si O Si O O O O O O O Si Si O O Si O Si Si O O Si O O O O O Si Hf Hf O Hf Hf O O O Hf O Hf O O O O O O O O O O O Hf Hf O O O O O O O O O O O Hf O O O Hf O Hf Hf O Hf O O Hf O Hf Hf O O Hf O O Hf O O Hf Hf O Hf O O O Hf O Hf O O Hf O La Ga La La O O O La O La O O O O O Ga La O O", "tags": "01001000000011111010000110011010001111010101011010101011001001100001111011121212221222222221112211222112122112121211121212221112211121211112122111111111111111111111", "positions_angstrom": [[1.001, 0.464, 6.075], [0.995, 9.371, 9.66], [0.733, 9.462, 5.448], [10.414, 1.648, 5.733], [2.39, 8.003, 11.154], [9.079, 9.995, 8.412], [3.467, 5.588, 7.287], [7.79, 6.24, 5.087], [2.524, 7.428, 5.462], [0.857, 7.606, 7.4], [3.625, 1.691, 6.538], [9.263, 5.832, 5.669], [8.665, 1.231, 12.185], [2.758, 1.399, 12.374], [3.617, 0.824, 16.41], [5.647, 2.32, 15.489], [5.089, 4.597, 10.882], [1.061, 4.887, 7.636], [2.424, 0.303, 11.235], [0.24, 6.236, 8.029], [2.949, 3.075, 7.025], [9.174, 3.035, 7.766], [0.988, 7.881, 5.797], [6.257, 5.605, 10.283], [3.489, 4.186, 10.889], [4.939, 6.402, 5.138], [7.831, 2.153, 5.709], [9.357, 2.074, 10.986], [0.604, 6.39, 9.653], [4.55, 7.909, 7.219], [5.088, 1.188, 10.49], [6.599, 3.22, 7.766], [0.977, 0.293, 7.68], [2.572, 4.368, 7.899], [7.106, 2.793, 16.183], [0.043, 10.487, 8.959], [1.457, 6.603, 11.044], [7.607, 8.926, 10.217], [10.41, 6.859, 5.077], [8.397, 8.129, 12.648], [3.802, 6.824, 6.254], [8.081, 2.428, 10.017], [9.294, 2.764, 6.143], [7.479, 4.822, 9.545], [5.089, 1.95, 5.871], [7.208, 8.225, 11.604], [2.926, 3.963, 9.405], [7.906, 3.385, 8.743], [3.918, 9.524, 9.576], [3.947, 0.714, 7.772], [3.914, 0.803, 13.377], [9.305, 6.053, 7.294], [10.345, 1.178, 10.029], [6.349, 5.993, 7.249], [10.184, 3.361, 11.505], [4.264, 2.429, 16.339], [7.565, 9.588, 8.742], [6.233, 4.165, 5.312], [0.486, 6.424, 12.315], [6.339, 5.727, 5.642], [6.504, 0.295, 8.517], [4.871, 0.385, 9.125], [2.473, 9.465, 10.33], [2.498, 0.951, 5.627], [7.126, 8.416, 7.723], [6.422, 2.822, 6.179], [9.533, 4.225, 5.417], [6.682, 6.618, 11.516], [5.548, 6.807, 9.421], [3.116, 2.912, 11.831], [5.892, 9.05, 12.138], [5.906, 7.376, 7.954], [8.862, 3.044, 19.833], [6.95, 0.33, 18.81], [6.851, 4.249, 16.854], [8.846, 7.054, 23.494], [5.297, 3.007, 19.723], [1.842, 8.308, 21.91], [0.364, 6.976, 19.686], [1.845, 0.333, 22.105], [3.595, 9.72, 22.394], [5.344, 8.308, 21.912], [3.669, 10.478, 18.461], [0.098, 5.904, 23.918], [3.595, 3.097, 23.865], [8.845, 5.581, 22.108], [0.095, 8.344, 23.867], [5.343, 3.058, 21.909], [7.091, 3.096, 23.864], [7.094, 8.346, 23.87], [3.596, 0.657, 23.918], [8.897, 6.828, 18.099], [0.104, 4.31, 20.295], [0.65, 9.768, 15.434], [3.595, 4.469, 22.394], [0.095, 9.719, 22.396], [0.655, 4.466, 14.23], [3.676, 6.976, 19.695], [0.096, 3.096, 23.863], [7.094, 0.657, 23.923], [1.845, 3.059, 21.909], [7.114, 9.424, 20.288], [7.206, 6.918, 20.035], [3.596, 5.906, 23.921], [0.065, 9.446, 20.191], [8.844, 8.308, 21.912], [5.347, 0.333, 22.104], [2.054, 8.085, 19.845], [1.503, 1.24, 13.442], [5.344, 5.583, 22.105], [8.193, 2.698, 15.018], [7.094, 9.719, 22.398], [5.496, 9.467, 18.074], [1.846, 7.053, 23.492], [5.469, 7.898, 19.622], [2.127, 9.143, 18.09], [8.896, 8.198, 19.73], [8.844, 0.332, 22.109], [5.073, 1.062, 19.44], [5.346, 1.804, 23.492], [6.906, 4.311, 19.972], [8.845, 1.804, 23.494], [5.344, 7.054, 23.494], [7.093, 5.907, 23.918], [0.794, 5.859, 16.527], [2.412, 0.031, 14.86], [0.53, 1.947, 16.152], [0.096, 0.656, 23.919], [1.846, 1.806, 23.492], [8.415, 5.114, 13.181], [3.55, 3.847, 20.255], [1.708, 2.985, 19.76], [7.093, 4.47, 22.394], [1.457, 3.993, 18.063], [0.096, 4.47, 22.393], [2.278, 1.303, 18.904], [3.613, 9.499, 20.257], [9.016, 4.251, 18.245], [0.055, 5.52, 18.374], [1.848, 5.584, 22.102], [7.285, 5.588, 18.311], [3.591, 8.347, 23.864], [8.844, 3.058, 21.91], [1.286, 3.753, 15.947], [7.358, 10.351, 14.55], [4.393, 7.554, 12.981], [7.875, 6.685, 13.782], [7.011, 8.614, 16.045], [0.244, 0.198, 17.937], [2.725, 5.558, 11.383], [8.541, 9.57, 18.157], [7.318, 1.814, 20.06], [0.486, 7.327, 14.812], [2.911, 8.694, 14.325], [9.484, 1.003, 14.4], [4.569, 2.983, 17.814], [8.821, 7.389, 15.251], [10.345, 1.843, 19.489], [7.442, 1.627, 17.321], [3.154, 3.291, 15.562], [10.093, 4.692, 12.761], [6.25, 0.888, 12.71], [6.12, 7.145, 14.337], [5.938, 6.951, 17.816]]}, "structure_after_r2SCAN": {"cell_angstrom": [10.5, 10.5, 29.0], "elements": "Si O O O O O O O O O Si Si O Si O O O O O Si O O Si Si Si O O Si O O O O O Si Si Si Si O O O Si O Si O O Si O Si O O O O O O O Si Si O O Si O Si Si O O Si O O O O O Si Hf Hf O Hf Hf O O O Hf O Hf O O O O O O O O O O O Hf Hf O O O O O O O O O O O Hf O O O Hf O Hf Hf O Hf O O Hf O Hf Hf O O Hf O O Hf O O Hf Hf O Hf O O O Hf O Hf O O Hf O La Ga La La O O O La O La O O O O O Ga La O O", "tags": "01001000000011111010000110011010001111010101011010101011001001100001111011121212221222222221112211222112122112121211121212221112211121211112122111111111111111111111", "positions_angstrom": [[1.001, 0.464, 6.075], [1.005, 9.345, 9.646], [0.733, 9.462, 5.448], [10.414, 1.648, 5.733], [2.413, 7.991, 11.116], [9.079, 9.995, 8.412], [3.467, 5.588, 7.287], [7.79, 6.24, 5.087], [2.524, 7.428, 5.462], [0.857, 7.606, 7.4], [3.625, 1.691, 6.538], [9.263, 5.832, 5.669], [8.758, 1.184, 12.123], [2.829, 1.387, 12.296], [3.81, 0.838, 16.199], [5.796, 2.388, 15.238], [5.094, 4.617, 10.887], [1.061, 4.887, 7.636], [2.442, 0.312, 11.156], [0.24, 6.236, 8.029], [2.949, 3.075, 7.025], [9.174, 3.035, 7.766], [0.988, 7.881, 5.797], [6.27, 5.605, 10.269], [3.499, 4.191, 10.873], [4.939, 6.402, 5.138], [7.831, 2.153, 5.709], [9.4, 2.062, 10.928], [0.602, 6.389, 9.644], [4.55, 7.909, 7.219], [5.068, 1.217, 10.463], [6.599, 3.22, 7.766], [0.977, 0.293, 7.68], [2.572, 4.368, 7.899], [7.256, 2.845, 15.959], [0.051, 10.46, 8.948], [1.47, 6.609, 11.02], [7.608, 8.942, 10.218], [10.41, 6.859, 5.077], [8.444, 8.084, 12.609], [3.802, 6.824, 6.254], [8.088, 2.42, 10.01], [9.294, 2.764, 6.143], [7.489, 4.824, 9.532], [5.089, 1.95, 5.871], [7.232, 8.226, 11.602], [2.936, 3.959, 9.397], [7.906, 3.385, 8.743], [3.95, 9.503, 9.552], [3.947, 0.714, 7.772], [3.993, 0.778, 13.276], [9.305, 6.053, 7.294], [10.384, 1.183, 9.972], [6.349, 5.993, 7.249], [10.246, 3.335, 11.428], [4.416, 2.446, 16.108], [7.565, 9.588, 8.742], [6.233, 4.165, 5.312], [0.484, 6.43, 12.274], [6.339, 5.727, 5.642], [6.504, 0.295, 8.517], [4.876, 0.386, 9.117], [2.497, 9.45, 10.294], [2.498, 0.951, 5.627], [7.126, 8.416, 7.723], [6.422, 2.822, 6.179], [9.533, 4.225, 5.417], [6.704, 6.621, 11.486], [5.536, 6.794, 9.411], [3.143, 2.928, 11.824], [5.922, 9.028, 12.16], [5.906, 7.376, 7.954], [9.122, 3.091, 19.612], [7.202, 0.365, 18.578], [7.018, 4.28, 16.674], [9.108, 7.089, 23.268], [5.549, 3.037, 19.486], [2.104, 8.343, 21.683], [0.647, 7.031, 19.471], [2.107, 0.369, 21.878], [3.857, 9.755, 22.167], [5.606, 8.343, 21.685], [3.932, 10.542, 18.257], [0.36, 5.939, 23.691], [3.856, 3.132, 23.638], [9.107, 5.617, 21.882], [0.357, 8.379, 23.64], [5.605, 3.093, 21.682], [7.353, 3.131, 23.638], [7.356, 8.382, 23.643], [3.858, 0.692, 23.692], [9.151, 6.863, 17.935], [0.356, 4.37, 20.072], [0.77, 9.767, 15.313], [3.857, 4.504, 22.167], [0.357, 9.754, 22.17], [0.714, 4.442, 14.102], [3.928, 7.008, 19.489], [0.357, 3.131, 23.636], [7.356, 0.692, 23.696], [2.107, 3.094, 21.682], [7.368, 9.46, 20.064], [7.442, 6.95, 19.833], [3.858, 5.942, 23.694], [0.313, 9.487, 19.973], [9.106, 8.344, 21.685], [5.609, 0.368, 21.878], [2.328, 8.127, 19.62], [1.591, 1.201, 13.379], [5.606, 5.618, 21.878], [8.337, 2.765, 14.79], [7.356, 9.754, 22.172], [5.74, 9.507, 17.855], [2.108, 7.089, 23.265], [5.711, 7.942, 19.421], [2.414, 9.192, 17.867], [9.141, 8.242, 19.52], [9.106, 0.367, 21.882], [5.341, 1.091, 19.266], [5.607, 1.839, 23.265], [7.158, 4.341, 19.742], [9.107, 1.84, 23.267], [5.606, 7.089, 23.268], [7.355, 5.942, 23.692], [1.025, 5.88, 16.348], [2.566, -0.032, 14.726], [0.653, 1.989, 16.058], [0.357, 0.692, 23.692], [2.108, 1.841, 23.265], [8.4, 5.03, 12.987], [3.82, 3.89, 20.032], [1.975, 3.029, 19.546], [7.355, 4.505, 22.167], [1.715, 4.036, 17.867], [0.358, 4.505, 22.166], [2.537, 1.339, 18.726], [3.888, 9.532, 20.036], [9.264, 4.286, 18.007], [0.302, 5.56, 18.194], [2.11, 5.619, 21.875], [7.538, 5.627, 18.106], [3.853, 8.382, 23.637], [9.106, 3.093, 21.683], [1.437, 3.768, 15.788], [7.478, 10.375, 14.451], [4.466, 7.391, 12.908], [7.934, 6.58, 13.681], [7.142, 8.591, 15.866], [0.498, 0.217, 17.78], [2.723, 5.552, 11.366], [8.792, 9.609, 17.939], [7.602, 1.839, 19.816], [0.59, 7.346, 14.668], [3.021, 8.632, 14.193], [9.633, 1.011, 14.32], [4.742, 2.956, 17.593], [8.912, 7.235, 15.141], [10.61, 1.902, 19.306], [7.583, 1.659, 17.068], [3.297, 3.306, 15.339], [10.108, 4.658, 12.676], [6.347, 0.919, 12.702], [6.2, 7.052, 14.259], [6.169, 6.976, 17.627]]}, "run_times": ["melt and quench of 2 cells with the learned potential PET-MAD, 64 runs (164 atoms): 2,234 to 7,259 s each on 4 vCPUs (AMD EPYC, Intel Xeon).", "r²SCAN relaxation, 128 runs (164 atoms): 120 to 1,363 s each on 16 vCPUs (AMD EPYC, Intel Xeon).", "HSE06 single point, 4 runs (164 atoms): 431 to 812 s each on 16 vCPUs (AMD EPYC, Intel Xeon)."]}